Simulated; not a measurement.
{"formula": "RbCoPaS3", "space_group": "Cmcm", "property": "plasma frequency and Fermi velocity", "method": {"name": "r²SCAN", "program": "The DFT code and BoltzTraP2 26.3.1", "known_error": "In our tests on 28 metals, its plasma frequencies missed the measured ones by 13% in the median and were mostly too high, most of all in the magnets Fe and FeSn, at 1.7 and 2.6 times the measured."}, "notes": ["BoltzTraP2 interpolated the bands from 339 irreducible k-points. The sums over the Fermi surface are at 300 K, without spin–orbit coupling. The plasma frequency is Drude's, unscreened. All electrons are taken to have one mean free path λ, which isn't calculated. Correlations that make electrons heavier are left out.", "In reality an actinide's 5f bands are much changed by spin–orbit coupling and by correlation, which are left out, so these figures are only a rough guide wherever those bands reach the Fermi level.", "These are the figures of the magnetic order that is given, and can change much with that order.", "The remaining notes are on the crystal's structure and ground state.", "Few compounds of Pa have been made, so a missing competing phase is likelier than usual.", "A partly filled 5f shell has several states in r²SCAN, and a calculation can end in one that is up to 0.1 eV per atom above the lowest, with another gap and another ranking of the magnetic orders.", "r²SCAN puts the filled 5f levels of protactinium too high and the empty ones too low, which can close a gap, and then makes its magnetic order unreliable.", "Without a U, r²SCAN can turn an insulating sulfide or selenide with moments into a metal, as r²SCAN did GaV₄S₈ in our tests, though most such metals had no gap in HSE06 either.", "r²SCAN can give a metal moments that are too large, or that the real one lacks, and can choose the wrong order.", "r²SCAN puts the magnetic metals Cr, Fe and Co too low in energy beside many of their compounds, so this crystal's energy above the hull may be too high."], "caution": "Some of these results are doubtful; see the notes after them.", "values": {"plasma_frequency_eV": 0.7, "rms_fermi_velocity_1e5_m_per_s": 1.42, "resistivity_times_mean_free_path_1e-16_ohm_m2": 160, "lowest_plasma_frequency_eV": 0.18, "highest_plasma_frequency_eV": 1.09, "resistivity_times_mean_free_path_along_best_axis_1e-16_ohm_m2": 71.8, "resistivity_times_mean_free_path_along_worst_axis_1e-16_ohm_m2": null, "spin_polarisation_of_current_percent": -100}, "structure": {"cell": {"a": 3.835, "b": 15.104, "c": 10.115}, "sites": [["Rb", "4c", 0, 0.2602, 0.25], ["Co", "4c", 0, 0.5315, 0.25], ["Pa", "4a", 0, 0, 0], ["S", "4c", 0, 0.9399, 0.25], ["S", "8f", 0, 0.3801, 0.5671]], "relaxed_in": "r²SCAN", "starting_structure": "a calculated one from the Alexandria database"}, "ground_state": {"method": "r²SCAN", "program": "dft", "energy_above_hull_meV_per_atom": 11, "magnetic_order": "ferrimagnetic", "kind_of_order_is_decided_in_this_method": false}, "notes_on_the_results": {"notes": ["The plasma frequency is 1.09 eV along a, 0.52 along c and 0.18 along b, with a root mean square of 0.70.", "The resistivity times λ is 71.8 × 10⁻¹⁶ Ω m² along a, 242 along c and 1400 along b, with a harmonic mean of 160. A product of over 999 isn't given as a value, since it is only rough, and the k-mesh's noise can make it far too low.", "The mean plasma frequency is 0.00 eV for the majority spin and 0.70 eV for the minority spin, which add in squares. In these sums the two spins have 0.00 and 0.23 states per eV and atom. With one relaxation time, the current's spin polarisation is 100%, in favour of the minority spin.", "A plasma frequency under 0.2 eV may be mostly the k-mesh's noise.", "In this method it has few carriers, whose number rests on a slight overlap of the bands, so these figures are only rough.", "The remaining notes are on the crystal's structure and ground state.", "The ground state's moments on protactinium are the spins alone, without the orbital moments that spin–orbit coupling brings. The real moments on protactinium, and their order, may be quite different, or they may vanish.", "The magnetic order is undecided, since the lowest states are too close to rank with confidence."]}, "run_times": {"this_property": ["r²SCAN single point with band energies, 5 runs (12 atoms, 320 k-points, spin-polarised): from 23 s (bands at 64 k-points) to 85 s (bands at 168 k-points) on 16 vCPUs, summing to 3.9 min.", "BoltzTraP2, band interpolation and Boltzmann transport, 3 runs (12 atoms, 8 bands): from 3 s (64 irreducible k-points) to 4 s (339 irreducible k-points) on 4 vCPUs (Intel Xeon), summing to 10 s.", "Together these used 62 vCPU-minutes."]}}